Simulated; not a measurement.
{"material": "amorphous Al₄₉Si₁₉La₁₈Hf₁₄ oxynitride with 23% N", "family": "amorphous high-κ oxides", "design": {"base": "Al", "second": "Hf", "second_percent": 14, "third": "La", "third_percent": 18, "fourth": "Si", "fourth_percent": 19, "nitrogen": 23}, "nominal_atomic_percent": {"Al": 19.65, "Hf": 5.62, "La": 7.22, "N": 13.78, "O": 46.12, "Si": 7.62}, "method": "One cell of this glass, which learned potentials quenched from the melt and DFT then relaxed. One cell's values scatter about the glass's. Springs kept the hot anions from pairing. So fast a quench leaves more disorder than a real glass has, and the composition may really crystallise or unmix. VASP then calculated the cells in r²SCAN+rVV10 at one k-point, without spin. A cell counts as relaxed if no force is over 0.15 eV/Å. A learned potential proposes how the ions follow a strain or a field, and directions in which it slides are pinned. That can leave one cell's modulus a fifth too high. The moduli are Voigt's averages, an upper bound. Neighbours are counted within 1.32 times the cation's usual distance to its three nearest anions, and their means are over the cations. The mean bond length averages each kind of bond's median. The formation energy is from the elements' crystals and molecules, whose runs had their own cutoff and k-meshes, with no correction. The electrons' responses are plain r²SCAN's. The spectrum is of independent electrons on a finer mesh, with the empty bands raised by HSE06's shift. Tauc's line is fitted where α is 30,000 to 200,000 per cm, and no gap is given where it ends well below the cells' lowest transitions. The index is at 633 nm, from ε∞ in a finite field, with that spectrum's dispersion.", "check_against_measurements": {"summary": "Against measurements on dense films and bulk glasses of oxides and oxynitrides, this method's mean error, and its root-mean-square error in a change, were: density 1% low and 5% (45 cases); Young's modulus 18% low and 21% (29 cases); index 1% high and 3% (34 cases); dielectric constant κ 3% low and 37% (76 cases); Tauc gap 13% low and 23% (31 cases, and 1 with no value). Over amorphous materials of all sorts, they were 1% high and 2% for 50 bond lengths, and 1% high and 13% for 53 coordination numbers. No formation energy or thermal conductivity was compared.", "properties": {"density": {"bar": "met", "least_change_taken_as_resolved": "12%"}, "Young's modulus": {"bar": "missed, with an error in a change of 21% (23% among films), against a bar of 11% and 64% for predicting no change", "least_change_taken_as_resolved": "26%"}, "refractive index": {"bar": "missed, with an error in a change of 4.1% among films, against a bar of 3.5% and 19% for predicting no change", "least_change_taken_as_resolved": "7%"}, "dielectric constant κ": {"bar": "missed, with an error in a change of 37% (45% among films), against a bar of 15% and 90% for predicting no change", "least_change_taken_as_resolved": "57%"}, "Tauc gap": {"bar": "missed, with an error in a change of 23%, against a bar of 9% and 39% for predicting no change", "least_change_taken_as_resolved": "26%"}, "mean bond length": {"bar": "missed, with an error in a change of 2.7% among films, against a bar of 2% and 22% for predicting no change", "least_change_taken_as_resolved": "4%"}, "mean coordination number": {"bar": "missed, with an error in a change of 13% (15% among films), against a bar of 10% and 69% for predicting no change", "least_change_taken_as_resolved": "17%"}}}, "atoms_in_the_cell": {"Al": 19, "Hf": 6, "La": 7, "N": 14, "O": 46, "Si": 8}, "density_g_per_cm3": 5.131, "youngs_modulus_gpa": 124.109, "mean_coordination": 5.325, "mean_bond_length_angstrom": 2.067, "formation_energy_ev_per_atom": -2.892, "static_dielectric_constant": 14.511, "refractive_index": 1.947, "tauc_gap_ev": 4.949, "bulk_modulus_gpa": 121.606, "shear_modulus_gpa": 46.661, "electronic_dielectric_constant": 3.694, "hse06_gap_between_levels_at_gamma_ev": 4.731, "failures": [], "structure_from_the_learned_potential": {"cubic_cell_side_angstrom": 10.634, "positions_angstrom": {"Al": [[10.512, 6.397, 8.881], [1.441, 5.88, 2.236], [6.135, 5.033, 6.926], [4.338, 2.274, 1.864], [2.389, 9.099, 4.966], [1.104, 0.4, 6.724], [10.451, 2.924, 4.999], [7.65, 7.35, 7.933], [2.069, 3.226, 3.438], [9.202, 5.197, 1.876], [0.199, 3.125, 8.086], [9.48, 2.23, 2.549], [0.005, 7.985, 3.111], [6.218, 8.115, 0.535], [2.323, 8.401, 7.909], [0.121, 7.754, 5.571], [9.134, 7.96, 0.413], [4.145, 0.871, 4.48], [3.567, 4.505, 8.593]], "Hf": [[3.188, 2.791, 6.224], [2.902, 1.113, 9.121], [8.695, 0.561, 8.971], [5.922, 1.885, 7.678], [6.602, 10.079, 2.564], [4.494, 5.84, 2.044]], "La": [[3.15, 5.931, 5.307], [5.467, 9.454, 6.824], [3.368, 9.223, 1.663], [7.34, 7.081, 4.25], [8.799, 0.038, 5.264], [6.456, 3.513, 4.001], [8.176, 4.039, 9.875]], "N": [[5.277, 1.306, 5.894], [0.146, 4.608, 9.139], [2.73, 6.947, 1.404], [10.185, 10.396, 7.878], [0.58, 7.625, 7.487], [2.775, 5.022, 10.119], [1.571, 2.511, 10.188], [4.862, 0.292, 8.687], [3.435, 7.628, 9.259], [0.003, 1.078, 1.547], [8.402, 0.346, 2.564], [6.383, 7.957, 9.118], [1.533, 7.625, 4.132], [5.645, 9.909, 0.652]], "O": [[3.686, 2.598, 4.094], [1.622, 3.566, 5.173], [7.715, 8.267, 1.478], [7.429, 0.438, 7.394], [4.458, 1.654, 0.214], [9.292, 7.917, 9.207], [7.778, 5.334, 2.941], [2.215, 0.135, 0.231], [9.946, 3.785, 6.561], [9.505, 8.477, 4.333], [8.727, 2.497, 4.24], [6.914, 1.479, 9.861], [6.786, 3.713, 7.984], [5.293, 7.897, 2.197], [5.388, 6.418, 0.191], [8.828, 3.47, 1.433], [5.284, 1.064, 2.884], [4.019, 2.794, 8.267], [8.971, 10.028, 10.621], [8.935, 6.134, 0.35], [4.995, 5.563, 8.351], [0.275, 3.111, 3.275], [9.432, 2.333, 8.847], [1.561, 2.043, 7.598], [4.91, 4.176, 5.964], [8.732, 5.83, 7.898], [2.193, 10.158, 8.069], [0.729, 4.646, 1.165], [2.519, 2.081, 2.036], [0.915, 7.142, 10.127], [3.58, 9.877, 3.918], [7.592, 4.813, 5.748], [6.444, 6.86, 6.639], [0.844, 9.54, 5.691], [2.607, 4.693, 7.17], [9.804, 6.195, 5.488], [5.114, 5.908, 3.928], [8.617, 8.471, 6.917], [2.707, 0.797, 5.739], [10.604, 1.329, 5.658], [6.637, 9.439, 4.486], [5.093, 3.854, 1.958], [10.385, 6.334, 2.617], [2.663, 4.912, 3.077], [10.308, 8.893, 1.628], [3.292, 8.289, 6.35]], "Si": [[9.961, 8.766, 7.886], [1.464, 1.472, 0.866], [9.579, 10.436, 1.464], [1.283, 4.177, 10.348], [2.456, 6.697, 10.363], [5.03, 6.934, 9.272], [9.046, 5.139, 6.401], [5.556, 0.572, 10.224]]}}, "structure_relaxed_by_dft": {"cubic_cell_side_angstrom": 10.631, "positions_angstrom": {"Al": [[10.496, 6.39, 8.882], [1.437, 5.885, 2.24], [6.131, 5.05, 6.926], [4.328, 2.27, 1.869], [2.383, 9.099, 4.96], [1.112, 0.4, 6.729], [10.445, 2.926, 4.992], [7.665, 7.367, 7.939], [2.064, 3.222, 3.433], [9.23, 5.171, 1.871], [0.2, 3.124, 8.069], [9.46, 2.206, 2.557], [0.006, 7.985, 3.106], [6.213, 8.109, 0.544], [2.325, 8.392, 7.906], [0.109, 7.763, 5.568], [9.118, 7.95, 0.414], [4.153, 0.874, 4.471], [3.569, 4.499, 8.592]], "Hf": [[3.197, 2.785, 6.221], [2.901, 1.11, 9.116], [8.689, 0.567, 8.966], [5.928, 1.901, 7.673], [6.592, 10.061, 2.574], [4.491, 5.836, 2.045]], "La": [[3.139, 5.917, 5.305], [5.455, 9.465, 6.81], [3.361, 9.224, 1.655], [7.359, 7.069, 4.241], [8.813, 0.03, 5.285], [6.442, 3.522, 3.997], [8.179, 4.039, 9.875]], "N": [[5.277, 1.335, 5.884], [0.143, 4.603, 9.131], [2.726, 6.947, 1.401], [10.202, 10.402, 7.892], [0.586, 7.618, 7.483], [2.769, 5.013, 10.122], [1.556, 2.507, 10.19], [4.866, 0.291, 8.683], [3.435, 7.621, 9.246], [0.007, 1.053, 1.566], [8.39, 0.348, 2.571], [6.398, 7.946, 9.139], [1.529, 7.624, 4.126], [5.635, 9.901, 0.654]], "O": [[3.685, 2.594, 4.078], [1.63, 3.562, 5.164], [7.712, 8.27, 1.494], [7.426, 0.435, 7.383], [4.454, 1.653, 0.217], [9.284, 7.916, 9.204], [7.791, 5.313, 2.934], [2.214, 0.131, 0.224], [9.953, 3.798, 6.549], [9.499, 8.486, 4.32], [8.718, 2.497, 4.253], [6.921, 1.48, 9.862], [6.79, 3.731, 7.986], [5.302, 7.89, 2.209], [5.369, 6.423, 0.194], [8.825, 3.446, 1.425], [5.291, 1.062, 2.882], [4.025, 2.791, 8.265], [8.947, 10.028, 10.615], [8.932, 6.129, 0.351], [4.991, 5.564, 8.345], [0.268, 3.105, 3.268], [9.426, 2.334, 8.82], [1.569, 2.041, 7.606], [4.907, 4.174, 5.975], [8.741, 5.838, 7.897], [2.206, 10.148, 8.06], [0.703, 4.66, 1.166], [2.51, 2.079, 2.035], [0.914, 7.137, 10.115], [3.566, 9.887, 3.905], [7.582, 4.818, 5.749], [6.452, 6.876, 6.648], [0.839, 9.541, 5.687], [2.603, 4.682, 7.17], [9.789, 6.209, 5.479], [5.118, 5.894, 3.936], [8.642, 8.474, 6.906], [2.721, 0.787, 5.747], [10.618, 1.34, 5.667], [6.635, 9.442, 4.503], [5.085, 3.859, 1.937], [10.378, 6.333, 2.628], [2.662, 4.905, 3.062], [10.299, 8.878, 1.616], [3.289, 8.281, 6.339]], "Si": [[9.977, 8.771, 7.894], [1.456, 1.467, 0.867], [9.562, 10.421, 1.464], [1.271, 4.174, 10.35], [2.457, 6.693, 10.357], [5.032, 6.939, 9.264], [9.04, 5.145, 6.399], [5.555, 0.572, 10.223]]}}, "run_times": ["melt and quench on the learned potential PET-MAD-S 1.6 (with VASP's single points, to correct its pressure), 6 runs (97 to 102 atoms): 3,932 to 7,378 s each on 4 vCPUs (AMD EPYC, Intel Xeon).", "r²SCAN+rVV10 relaxation in VASP, 6 runs (97 to 102 atoms): 368 to 960 s each on 16 vCPUs (AMD EPYC).", "r²SCAN response to a field in VASP, 4 runs (97 to 102 atoms): 1,752 to 2,486 s each on 16 vCPUs (AMD EPYC).", "r²SCAN+rVV10 force constants in VASP, 4 runs (97 to 102 atoms): 384 to 1,137 s each on 16 vCPUs (AMD EPYC).", "r²SCAN+rVV10 elastic constants in VASP, 5 runs (97 to 102 atoms): 1,009 to 2,526 s each on 16 vCPUs (AMD EPYC).", "HSE06 levels in VASP, 4 runs (97 to 102 atoms): 143 to 265 s each on 16 vCPUs (AMD EPYC, Intel Xeon).", "r²SCAN optical spectrum in VASP, 4 runs (97 to 102 atoms): 573 to 960 s each on 16 vCPUs (AMD EPYC).", "r²SCAN+rVV10 elastic constants in VASP, with no result: 1,313 s on 16 vCPUs (AMD EPYC)."]}